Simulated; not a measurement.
{"formula": "K2ReI2Cl4", "space_group": "I4/mmm", "property": "magnetic ordering temperature, exchange couplings and magnons", "method": {"name": "r²SCAN+rVV10 fit to collinear orders' energies, with a classical Monte Carlo", "program": "The DFT code and UppASD 6.0.2", "known_error": "On insulators in our tests, it came within a quarter of the measured ordering temperature for 8 of 17, and was mostly too high."}, "notes": ["The couplings are from the energies of collinear orders, with the relaxed crystal held. 10 runs were made, in cells of up to 36 atoms. The k-meshes have 12 to 36 points.", "The magnons are from linear spin-wave theory without anisotropy.", "The Curie–Weiss temperature is much rougher than an ordering temperature, and can have the wrong sign where couplings compete.", "A coupling's neighbours are the number of such pairs that an atom of its first site has, on average.", "With the same couplings, quantum spins S would have mean-field and Curie–Weiss temperatures (S + 1)/S times as large as these classical ones.", "The values leave out spin–orbit coupling.", "The remaining notes are on the crystal's structure and ground state.", "Without a U, the gap in r²SCAN+rVV10 of a compound with moments on an open d shell can be several times too narrow.", "With spin–orbit coupling a gap in r²SCAN+rVV10 is usually too narrow, so it needn't be nearer the real one than the gap without.", "The magnetic orders were compared without spin–orbit coupling, which is strong on Re, and can change which is lowest.", "r²SCAN+rVV10 can choose the wrong magnetic order, or give one to a crystal that really has none."], "values": {"neel_temperature_K": 45, "mean_field_temperature_K": 64, "curie_weiss_temperature_K": -100, "model_keeps_the_order": true, "magnon_bandwidth_meV": 14, "fastest_magnon_speed_km_per_s": 11, "slowest_magnon_speed_km_per_s": 5.8, "mean_spins_with_what_they_induce_μB": {"Re": 3.0}, "chief_couplings": [{"pair": "Re–Re", "distance_Å": 7.22, "neighbours": 4, "spins": "parallel", "J_meV": -1.16}, {"pair": "Re–Re", "distance_Å": 7.34, "neighbours": 8, "spins": "opposed", "J_meV": -2.64}]}, "structure": {"cell": {"a": 7.217, "c": 10.56}, "sites": [["K", "4d", 0, 0.5, 0.25], ["Re", "2a", 0, 0, 0], ["I", "4e", 0, 0, 0.2587], ["Cl", "8h", 0.2311, 0.2311, 0]], "relaxed_in": "r²SCAN+rVV10", "starting_structure": "a calculated one from the Alexandria database"}, "ground_state": {"method": "r²SCAN+rVV10", "program": "dft", "energy_above_hull_meV_per_atom": 30, "magnetic_order": "antiferromagnetic"}, "notes_on_the_results": {"notes": ["They are fitted to E = −Σ J e·e over pairs of unit vectors, so a positive J favours parallel spins. There are 2 couplings, out to 7.3 Å, which take in those of longer bonds. The fit misses the energies by 0.16 meV per spin, where those energies span 21 meV per spin.", "All of one atom's couplings add up to: Re +16.4 meV. In such a sum each counts as positive where it favours this order. In the model, parallel spins lie 21 meV per spin above this order, with the structure held.", "In the model this order is stable against every small turn, so no spiral, canting or other order lies lower."]}, "run_times": {"this_property": ["r²SCAN+rVV10 single point, 2 runs (18 atoms, 36 k-points, spin-polarised): 40 to 51 s each on 4 vCPUs (Intel Xeon).", "r²SCAN+rVV10 single point, 8 runs (spin-polarised): from 7 s (18 atoms, 3×3×3 k-mesh) to 36 s (36 atoms, 12 k-points) on 16 vCPUs (Intel Xeon), summing to 2.6 min.", "UppASD, classical Heisenberg Monte Carlo temperature scan with the model's ground state and spin waves (2 spins and 12 couplings per cell, supercells of some thousands of spins): 21 s on 16 vCPUs (AMD EPYC).", "Together these used 54 vCPU-minutes."]}}